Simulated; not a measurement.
{"step": "RhH(PF3)2* → Rh(PF3)2* + H*", "face": "RhAl(110)", "about": "Part of a network of reactions for the thermal atomic layer deposition of RhAl on itself. The slab was cut from the crystal at rev-vdW-DF2's lattice (a = 2.990 Å), and is 6.4 Å thick, with its lowest 50% of atoms held and Al and Rh outermost. In rev-vdW-DF2 it had the lowest surface energy of 8 endings of 5 low-index faces that aren't polar, each in its smallest cell, at chemical potentials midway between those of the film's equilibria with its two neighbouring solids. In rev-vdW-DF2's tests of this slab with Cl, CO and an adatom, a finer k-mesh than the energies' moved an energy of adsorption by up to 0.04 eV (2.3%), a wider cell (where the site was the same) by 0.009 eV (0.5%), and more held layers by 0.06 eV (3.7%), where the percentages are of those energies' mean size.", "method": "Plane-wave PAW DFT in our DFT code. rev-vdW-DF2 made the structures and vibrations, from starts that learned potentials proposed, and r²SCAN+rVV10, optB88-vdW and RPBE are single points on those structures. optB88-vdW is close kin to rev-vdW-DF2, so their agreement shows little, and RPBE has no dispersion, so it binds large fragments too weakly. A star marks what is adsorbed. Each fragment is alone in its cell on a clean face, where a film that grows is crowded and rough. Energies are electronic, with no zero-point energy unless they say so. The slab is Al32Rh32, with its lowest 32 atoms held, in a cell of 1.01 nm² by 25 Å, with a dipole correction. Its k-mesh is 2×2 shifted for structures and 3×3 for energies, which are extrapolated from a Gaussian smearing of 0.2 eV. Each energy had a search for lower electronic states. rev-vdW-DF2's also tested for a magnet, and the other methods have spin only where it found one. Wavenumbers are with the slab held still, so by the reduced mass the stretch of a bond to one of its atoms is too low, by up to about half where that atom is much the lighter. Reactants and products are each at their lowest found, and apart, from runs that aren't among those timed here. Atoms count as bonded within 1.22 times the sum of their covalent radii plus 0.1 Å, and hollows of different stacking aren't told apart.", "search": "The learned potential PET-MAD began 18 scans and 40 guesses with the bonds half made, and refined the lowest, which it also tried at 24 other places. Another learned potential climbed from 32 copies of the lowest tops. DFT tried 3 of the lowest paths, and a lower one may exist. Moves between sites and conformers are taken to be faster than the step. One calculator jumped between all these structures, which is the likely cause of any warning on its trajectory's energy.", "known_errors": ["Against 15 barriers of small molecules on Ru, Rh, Ir and NiAl, derived from measurements (three are those of functionals that match molecular beams, one of them RPBE), the mean absolute error was 0.41 eV (46% of the mean size) in rev-vdW-DF2, 0.50 (55%) in r²SCAN+rVV10, 0.35 (39%) in optB88-vdW and 0.16 (18%) in RPBE. On average rev-vdW-DF2 put the 7 from the gas 0.56 eV (77%) too low, the 5 splittings on the surface 0.29 eV (31%) too low and the 3 recombinations 0.28 eV (22%) too high. In rev-vdW-DF2, 29 differences between them of over 0.2 eV (0.87 on average) were 58% off, and 86% had the right sign. So rev-vdW-DF2 missed our pass mark (0.2 eV and 25%, with differences under 50% off and 85% right in sign). RPBE met it. Trends between faces are barely tested. No measured case had a halogen, a precursor or a large ligand, or was on Mo or a silicide.", "In all 26 whole reactions that were checked against tabulated enthalpies (of metal halides, carbonyls and RuO₄), all four methods put the way from the gaseous precursor to the film too far uphill, by a mean 1.6 to 1.9 eV a molecule (47% to 57% of the mean size). Their spread doesn't show this error, and how it's shared among the steps is unknown.", "A random 162 steps were searched again on PET-MAD alone, about three times as hard and from another seed. In rev-vdW-DF2 its top was over 0.1 eV lower (about 14% of a typical barrier) in 24, and that much higher in 11. Only 10 of the lower ones were converged saddles that lead to the products, and those were at most 0.5 eV lower.", "As a test of the program alone, VASP made r²SCAN+rVV10 single points on the same structures for 1099 steps of smaller fragments without spin. Its barriers differed from our DFT code's by a mean 0.004 eV (0.6% of their mean size), and by at most 0.03."], "outcome": "The top is a saddle that was converged on DFT's forces, with a negative curvature along its mode. DFT relaxations from its two sides gave the structures before and after it. Those could stop at 0.05 eV/Å, so either may be a shelf and no true minimum.", "top_above_the_reactants_eV": {"rev-vdW-DF2": 0.06, "r²SCAN+rVV10": 0.05, "optB88-vdW": 0.08, "RPBE": 0.07, "range": "0.03 eV, of values near zero (0.03 eV without RPBE)"}, "reaction_energy_eV": {"rev-vdW-DF2": -0.25, "r²SCAN+rVV10": -0.26, "optB88-vdW": -0.25, "RPBE": -0.22, "range": "0.04 eV, 16% of their mean size (0.01 eV without RPBE)", "signs": "agree"}, "rates": {"about": "By transition-state theory, at kT/h over the highest in free energy of the top and the two sides, with no tunnelling, diffusion or count of equivalent paths. Where two fragments meet, a constant is per site, and is to be multiplied by both coverages. The adsorbate's atoms vibrate harmonically on a rigid slab, with imaginary modes and those under 50 cm⁻¹ raised to that, which understates the entropy of what is loosely bound.", "°C": [200, 300, 400], "forward": {"rev-vdW-DF2_zero_point_change_to_the_top_eV": -0.06, "rev-vdW-DF2_prefactor_over_the_top_at_300_°C_per_s": "6.7e+12", "log10_rate_constant_per_s": {"rev-vdW-DF2": [12.8, 12.8, 12.9], "r²SCAN+rVV10": [12.9, 13.0, 13.0], "optB88-vdW": [12.6, 12.7, 12.8], "RPBE": [12.7, 12.7, 12.8], "range": [0.3, 0.3, 0.2], "range_without_RPBE": [0.3, 0.3, 0.2]}}, "backward": {"rev-vdW-DF2_zero_point_change_to_the_top_eV": -0.04, "rev-vdW-DF2_prefactor_over_the_top_at_300_°C_per_s": "7.9e+12", "log10_rate_constant_per_s": {"rev-vdW-DF2": [9.9, 10.5, 10.9], "r²SCAN+rVV10": [9.9, 10.5, 10.9], "optB88-vdW": [9.8, 10.4, 10.8], "RPBE": [10.1, 10.6, 11.0], "range": [0.3, 0.2, 0.2], "range_without_RPBE": [0.1, 0.1, 0.1]}}}, "in_rev-vdW-DF2": {"apart": {"RhH(PF3)2*": "Rh to 2 Al and 2 Rh; H to 1 Rh", "Rh(PF3)2*": "Rh to 2 Al and 2 Rh", "H*": "H to 1 Al and 2 Rh"}, "along_the_path": {"before": {"eV_against_the_top_on_the_structures_mesh": -0.08, "parting_Rh1–H10_Å": 1.79, "bonded": "Rh to 2 Al and 2 Rh; H to 1 Rh"}, "top": {"eV_against_the_top_on_the_structures_mesh": 0.0, "parting_Rh1–H10_Å": 2.05, "bonded": "Rh to 2 Al and 2 Rh; H to 1 Al and 1 Rh"}, "after": {"eV_against_the_top_on_the_structures_mesh": -0.11, "parting_Rh1–H10_Å": 3.22, "bonded": "Rh to 2 Al and 2 Rh; H to 1 Al and 2 Rh"}}, "at_the_top": {"bonds_to_the_slab_Å": {"Rh1–Al(s)": [2.44, 2.5], "Rh1–Rh(s)": [2.81, 2.96], "H10–Rh(s)": [1.81], "H10–Al(s)": [2.0]}, "own_bonds_Å": {"Rh1–P3": 2.19, "F2–P3": 1.59, "P3–F4": 1.58, "P3–F5": 1.58, "Rh1–P7": 2.22, "F6–P7": 1.58, "P7–F8": 1.58, "P7–F9": 1.58}, "bader_charge_e": -1.05, "bader_charges_e": {"Rh1": -0.75, "F2": -0.81, "P3": 2.38, "F4": -0.81, "F5": -0.79, "F6": -0.81, "P7": 2.41, "F8": -0.79, "F9": -0.8}, "work_function_eV": {"clean": 5.05, "with_it": 5.36}, "d_band_centre_of_the_bonded_atoms_when_clean_eV": -1.61, "largest_move_of_a_slab_atom_Å": 0.18, "wavenumbers_cm-1": "233i 24 27 31 39 41 75 82 103 127 169 171 194 215 258 277 329 344 348 365 477 495 698 780 792 805 806 816 849 1055", "structure_Å": "Rh1 0.00 0.00 1.81; F2 -1.79 2.58 2.97; P3 -1.52 1.02 3.02; F4 -3.02 0.52 3.05; F5 -1.28 0.94 4.58; F6 0.26 -3.02 3.10; P7 0.77 -1.52 3.22; F8 0.50 -1.35 4.77; F9 2.32 -1.82 3.32; H10 1.88 0.21 1.01; Al(s) 0.74 1.39 -0.13; Al(s) -1.03 -1.25 -0.02; Rh(s) -1.83 1.27 -0.14; Rh(s) 1.67 -1.19 -0.12"}}, "run_times": ["a search for a fragment's poses with the learned potential PET-MAD (74 atoms): 700 s on 16 vCPUs (Intel Xeon).", "a search for a step's saddles with the learned potential PET-MAD (74 atoms): 446 s on 16 vCPUs (Intel Xeon).", "rev-vdW-DF2 search for a saddle and its ends in our DFT code, with the learned potential PET-MAD choosing the steps (74 atoms): 765 s on 16 vCPUs (AMD EPYC).", "rev-vdW-DF2 relaxation of a slab in our DFT code (64 atoms): 21 s on 16 vCPUs (AMD EPYC).", "rev-vdW-DF2 single point on a slab in our DFT code, with a search for lower electronic states, 3 runs (64 to 74 atoms): 12 to 208 s each on 16 vCPUs (AMD EPYC).", "r²SCAN+rVV10 single point on a slab in our DFT code, with a search for lower electronic states, 2 runs (64 to 74 atoms): 72 to 290 s each on 16 vCPUs (AMD EPYC, Intel Xeon).", "optB88-vdW single point on a slab in our DFT code, with a search for lower electronic states, 2 runs (64 to 74 atoms): 21 to 30 s each on 16 vCPUs (AMD EPYC).", "RPBE single point on a slab in our DFT code, with a search for lower electronic states, 2 runs (64 to 74 atoms): 18 to 39 s each on 16 vCPUs (AMD EPYC, Intel Xeon).", "searches for saddles and their ends with a learned potential, and not DFT (74 atoms): 7 s on one shared H100.", "rev-vdW-DF2 force constants of an adsorbate by finite differences in our DFT code, 2 runs (74 atoms): 274 to 276 s each on 16 vCPUs (AMD EPYC)."]}